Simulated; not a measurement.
{"formula": "Hf6AuAl2", "space_group": "P-62m", "property": "optical response and colour of a metal", "method": {"name": "r²SCAN", "program": "our DFT code", "known_error": "In our tests on 21 metals, its reflectance near 633 nm missed the measured one by 4 percentage points in the median, but by 19 to 28 in copper, TiN and AuAl₂, and in an earlier test by 38 in VN."}, "notes": ["The spectrum is that of independent particles, without local fields or spin–orbit coupling. The free electrons' damping isn't calculated, but taken as 0.1 eV. The transitions between bands are smeared by 0.1 eV, and their lifetimes, which would smooth peaks and dips, are left out.", "A reflectance is a flat surface's at normal incidence, and the colour is that of its mirror reflection in daylight. They and ε are means over polarisations. The film is free-standing and has that mean ε, and the sunlight is AM1.5G. The sphere is far smaller than the wavelength, and a value for a range is a mean over photon energy.", "The lowest plasmon is taken as the first energy at which ε₁ rises through zero with an ε₂ under 2, or under 5 if that zero is sharp. The strongest peak of energy loss can lie far higher. Over 8 eV ε₁ often grazes zero, so the plasmon can be many eV wide, and another zero could have counted. Its energy hasn't been tested against measurement."], "caution": "Some of these results are doubtful; see the notes after them.", "structure": {"cell": {"a": 7.939, "c": 3.358}, "sites": [["Hf", "3f", 0.398, 0, 0], ["Hf", "3g", 0.7256, 0, 0.5], ["Au", "1a", 0, 0, 0], ["Al", "2d", "1/3", "2/3", 0.5]], "relaxed_in": "r²SCAN", "starting_structure": "a calculated one from the Alexandria database"}, "values": {"unscreened_plasma_energy_of_free_electrons_eV": 3.98, "least_unscreened_plasma_energy_over_polarisations_eV": 1.78, "polarisation_of_plasmon_and_onset": "along c", "lowest_plasmon_eV": 15.95, "interband_onset_eV": null, "reflectance_percent": {"450 nm": 55, "550 nm": 55, "633 nm": 52, "650 nm": 52}, "permittivity_at_633_nm": {"ε1": 7.5, "ε2": 23}, "interband_ε2": {"0.5 eV": 46, "0.75 eV": 23, "1 eV": 18, "1.25 eV": 17, "1.5 eV": 19, "2 eV": 24, "3 eV": 15, "5 eV": 8.4}, "colour_CIELAB": {"L*": 79, "a*": -1, "b*": -1, "C*": 2}, "sunlight_absorbed_by_an_opaque_piece_percent": 44, "daylight_through_a_10_nm_film_percent": 19, "width_of_hyperbolic_range_eV": 0.0, "absorption_of_a_small_sphere_in_water_um2_per_um3": {"400 to 700 nm": 13, "700 to 1350 nm": 5.4}, "mean_interband_ε2_from_800_to_2500_nm": 22}, "ground_state": {"method": "r²SCAN", "program": "our DFT code", "energy_above_hull_meV_per_atom": 26, "magnetic_order": "none"}, "repeats": [{"of": "a metal's optical spectrum", "report": ["Where the record gives no value, any figure that this repeat has for it isn't a value either.", "Optical spectrum by independent particles, in VASP with r²SCAN, on the structure that r²SCAN relaxed in our DFT code, without local fields or spin–orbit coupling. It takes from our DFT code what the highest bands add to ε₁. The free electrons' damping isn't calculated, but taken as 0.1 eV. VASP smears the transitions by 0.23 eV, against 0.1 in our DFT code, so more of the lowest ones' absorption can show at 0.5 eV.", "The free electrons' plasma energy is 3.92 eV (1.7 across c and 6.3 along c). The plasmon is given for light polarised along c, where the crystal conducts best. That polarisation's ε₁ first rises through zero at 1.63 eV, but with an ε₂ of 14 that is too damped to count as a plasmon. The lowest zero that is sharp, or has little loss, is the plasmon at 16.15 eV.", "The transitions between bands give a mean ε₂ of 43 at 0.5 eV, 19 at 1 eV, 23 at 2 eV, 15 at 3 eV and 8.4 at 5 eV. Up to 8 eV, it has a peak of 23 at 2.1 eV. For light polarised along c, their ε₂ is already over 1 at 0.3 eV, the lowest energy that is looked at, so no onset is given. A clear window, in which it stays under 1 just above the plasmon, is looked for only where the plasmon lies under 5 eV.", "At 633 nm (1.96 eV) the mean ε is 6.9 + 23i, which carries no surface plasmon at this wavelength, so that the quality −ε₁/ε₂ counts as 0, and a flat surface reflects 52%, as a mean over polarisations. By axis it reflects 53% across c and 50% along c, a contrast of 3 points.", "It reflects 55% at 450 nm, 54% at 550 nm and 52% at 650 nm, with a dip to 50% at 742 nm. In daylight that is a lightness L* of 79, with a* = −1 (red is positive and green negative) and b* = −1 (yellow is positive and blue negative), for a chroma of 1.", "An opaque piece absorbs 44% of sunlight (AM1.5G), and a free film 10 nm thick, with its ε averaged over directions, would pass 19% of daylight.", "A sphere of it in water, far smaller than the wavelength, has a cross-section for absorption, in μm² for each μm³, of 13 from 400 to 700 nm and 5.4 from 700 to 1350 nm, as means over photon energy. It has no strong, clear peak between 0.5 and 5 eV, but rises to 54 by 5 eV. The sphere's plasmon needs ε₁ near −3.5 and a small ε₂.", "From 800 to 2500 nm the transitions between bands give a mean ε₂ of 24. Within that range their ε₂ is 43 at 0.5 eV, 27 at 0.75 eV, 19 at 1 eV, 18 at 1.25 eV and 20 at 1.5 eV.", "From 4.99 eV to 7.32 eV, ε₁ is negative for one polarisation and positive for another, and that is the widest of several such stretches. But to count as hyperbolic it has to be larger in size than ε₂ in both, and no such range is 0.05 eV wide. Within that stretch it comes nearest at 5.56 eV, where ε is −2.0 + 7.6i across c and 0.65 + 6.6i along c.", "These values are from the mean of the spectra on several k-meshes, whose plasma energies are 3.9, 3.9 and 3.9 eV."]}], "notes_on_the_results": {"notes": ["The free electrons' plasma energy is 3.98 eV (1.8 across c and 6.4 along c). The plasmon is given for light polarised along c, where the crystal conducts best. That polarisation's ε₁ first rises through zero at 1.61 eV, but with an ε₂ of 13 that is too damped to count as a plasmon. The lowest zero that is sharp, or has little loss, is the plasmon at 15.95 eV.", "Up to 8 eV, the mean ε₂ of the transitions between bands has a local peak of 24 at 2.1 eV. For light polarised along c, the ε₂ of the transitions between bands is already over 1 at 0.3 eV, the lowest energy that is looked at, so no onset is given. A clear window, in which it stays under 1 just above the plasmon, is looked for only where the plasmon lies under 5 eV.", "At 633 nm, depending on the polarisation, it reflects 53% across c and 50% along c, a contrast of 4 points by the unrounded values.", "The absorption of a small sphere of it in water has no strong, clear peak between 0.5 and 5 eV, but rises to 54 μm² per μm³ by 5 eV. The sphere's plasmon needs ε₁ near −3.5 and a small ε₂.", "From 4.96 eV to 7.12 eV, ε₁ is negative for one polarisation and positive for another, and that is the widest of several such stretches. But to count as hyperbolic it has to be larger in size than ε₂ in both, and no such range is 0.05 eV wide. Within that stretch it comes nearest at 5.56 eV, where ε is −2.0 + 7.5i across c and 1.0 + 6.6i along c.", "Its free electrons move almost only along one direction. Such a metal often opens a gap by a Peierls distortion, which needs a larger cell or less symmetry than the relaxation allows."]}, "run_times": {"this_property": ["Our DFT code, r²SCAN single point with independent-particle optics (9 atoms, 468 k-points, 177 bands, k·p interpolation between the k-points): 2.2 min on 4 vCPUs (AMD EPYC)."]}}